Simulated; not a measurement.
{"formula": "BaPd2Bi2", "space_group": "I4/mmm", "property": "electric field gradients and quadrupole couplings", "method": {"name": "r²SCAN+rVV10", "program": "our DFT code", "known_error": "In our tests on 74 crystals, 83 quadrupole couplings of various elements lay typically 10% from the measured ones, and within 25% four times in five, though small ones can be far off."}, "notes": ["The gradients are for atoms at rest. Vzz is the tensor's principal value of largest size. A coupling is the size of eQVzz/h, for the isotope's tabulated quadrupole moment Q (Stone, IAEA, INDC(NDS)-0833, 2021, and for Bi arXiv:2503.19488). The gradients are calculated with harder PAW data than usual, which can change the gradients at elements other than Bi by about a tenth.", "Spin–orbit coupling is left out, which can move the gradients at and beside Bi. In our tests it moved some heavy elements' by next to nothing, and Bi's in Bi₂Se₃ by over half.", "The gradient at Pd is what is left of large parts that cancel. In our repeats of gradients over 0.3 × 10²¹ V/m² that passed our other checks, our DFT code's and VASP's sizes differed by over a quarter at 3 of 36 sites of Pd and 12 of 55 of Pt."], "caution": "Some of these results are doubtful; see the notes after them.", "structure": {"cell": {"a": 4.853, "c": 11.356}, "sites": [["Ba", "2a", 0, 0, 0], ["Pd", "4d", 0, 0.5, 0.25], ["Bi", "4e", 0, 0, 0.3622]], "relaxed_in": "r²SCAN+rVV10", "starting_structure": "a calculated one from the Alexandria database"}, "values": {"sites": {"Ba": {"Vzz_1e21_V_per_m2": -3.03, "asymmetry": 0.0, "isotope": "137Ba", "quadrupole_coupling_size_MHz": 17.3, "highest_NQR_line_MHz": 8.65}, "Pd": {"Vzz_1e21_V_per_m2": 0.87, "asymmetry": 0.0, "isotope": "105Pd", "quadrupole_coupling_size_MHz": 14.0, "highest_NQR_line_MHz": 4.19}, "Bi": {"Vzz_1e21_V_per_m2": 44.3, "asymmetry": 0.0, "Vzz_axis": "along c", "isotope": "209Bi", "quadrupole_coupling_size_MHz": 452, "highest_NQR_line_MHz": 75.3}}}, "ground_state": {"method": "r²SCAN+rVV10", "program": "our DFT code", "energy_above_hull_meV_per_atom": 40, "magnetic_order": "none"}, "notes_on_the_results": {"notes": ["By Löwdin's projections, Bi's p orbital along the axis of Vzz holds 0.98 electrons, and the two across it 1.21 each on average. These counts move charge from anions to cations, so they compare only between sites with like neighbours, and to about 0.03 electron. In our tests such counts followed large changes of a gradient, but not always those of about 10%.", "At Ba and Pd, a coarser mesh of k-points may change the gradient by up to a quarter, or by 0.04 × 10²¹ V/m² where it is small.", "The remaining notes are on the crystal's structure and ground state.", "The crystal lies 40 meV per atom above another structure of this formula, one from the Materials Project in space group P2_1/m."]}, "run_times": {"this_property": ["Our DFT code, r²SCAN+rVV10 single point with electric field gradients (5 atoms, 3,200 k-points, 800 eV cutoff): 41 s on 16 vCPUs (Intel Xeon).", "Our DFT code, r²SCAN+rVV10 single point with electric field gradients (5 atoms, 1,600 k-points, 800 eV cutoff): 59 s on 4 vCPUs (AMD EPYC).", "Our DFT code, r²SCAN+rVV10 single point (5 atoms, 600 k-points): 29 s on 4 vCPUs (Intel Xeon).", "Together these used 17 vCPU-minutes."]}}